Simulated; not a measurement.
{"step": "cyclo[CCCHCHCH]* → CCHCHCHC*", "face": "Al₃Ti(110)", "about": "Part of a network of reactions for the thermal atomic layer deposition of Al3Ti on itself. The slab was cut from the crystal at rev-vdW-DF2's lattice (a = 3.833, c = 8.610 Å), and is 8.1 Å thick, with its lowest 57% of atoms held and Al outermost. In rev-vdW-DF2 it had the lowest surface energy of 23 endings of 9 low-index faces that aren't polar, each in its smallest cell, at chemical potentials midway between those of the film's equilibria with its two neighbouring solids. In rev-vdW-DF2's tests of this slab with Cl, CO and an adatom, a finer k-mesh than the energies' moved an energy of adsorption by up to 0.03 eV (1.9%), a wider cell (where the site was the same) by 0.007 eV (0.5%), and more held layers by 0.07 eV (4.5%), where the percentages are of those energies' mean size.", "method": "Plane-wave PAW DFT in our DFT code. rev-vdW-DF2 made the structures and vibrations, from starts that learned potentials proposed, and r²SCAN+rVV10, optB88-vdW and RPBE are single points on those structures. optB88-vdW is close kin to rev-vdW-DF2, so their agreement shows little, and RPBE has no dispersion, so it binds large fragments too weakly. A star marks what is adsorbed. Each fragment is alone in its cell on a clean face, where a film that grows is crowded and rough. Energies are electronic, with no zero-point energy unless they say so. The slab is Al66Ti18, with its lowest 48 atoms held, in a cell of 1.40 nm² by 25 Å, with a dipole correction. Its k-mesh is 2×2 shifted for structures and 3×3 shifted for energies, which are extrapolated from a Gaussian smearing of 0.2 eV. Each energy had a search for lower electronic states. rev-vdW-DF2's also tested for a magnet, and the other methods have spin only where it found one. Wavenumbers are with the slab held still, so by the reduced mass the stretch of a bond to one of its atoms is too low, by up to about half where that atom is much the lighter. Reactants and products are each at their lowest found, and apart, from runs that aren't among those timed here. Atoms count as bonded within 1.22 times the sum of their covalent radii plus 0.1 Å, and hollows of different stacking aren't told apart.", "search": "The learned potential PET-MAD began 18 scans and 40 guesses with the bonds half made, and refined the lowest, which it also tried at 24 other places. Another learned potential climbed from 32 copies of the lowest tops. DFT tried 1 of the lowest paths, and a lower one may exist. Moves between sites and conformers are taken to be faster than the step. One calculator jumped between all these structures, which is the likely cause of any warning on its trajectory's energy.", "known_errors": ["Against 15 barriers of small molecules on Ru, Rh, Ir and NiAl, derived from measurements (three are those of functionals that match molecular beams, one of them RPBE), the mean absolute error was 0.41 eV (46% of the mean size) in rev-vdW-DF2, 0.50 (55%) in r²SCAN+rVV10, 0.35 (39%) in optB88-vdW and 0.16 (18%) in RPBE. On average rev-vdW-DF2 put the 7 from the gas 0.56 eV (77%) too low, the 5 splittings on the surface 0.29 eV (31%) too low and the 3 recombinations 0.28 eV (22%) too high. In rev-vdW-DF2, 29 differences between them of over 0.2 eV (0.87 on average) were 58% off, and 86% had the right sign. So rev-vdW-DF2 missed our pass mark (0.2 eV and 25%, with differences under 50% off and 85% right in sign). RPBE met it. Trends between faces are barely tested. No measured case had a halogen, a precursor or a large ligand, or was on Mo or a silicide.", "A random 162 steps were searched again on PET-MAD alone, about three times as hard and from another seed. In rev-vdW-DF2 its top was over 0.1 eV lower (about 14% of a typical barrier) in 24, and that much higher in 11. Only 10 of the lower ones were converged saddles that lead to the products, and those were at most 0.5 eV lower.", "As a test of the program alone, VASP made r²SCAN+rVV10 single points on the same structures for 1099 steps of smaller fragments without spin. Its barriers differed from our DFT code's by a mean 0.004 eV (0.6% of their mean size), and by at most 0.03."], "outcome": "The top is a saddle that was converged on DFT's forces, with a negative curvature along its mode. DFT relaxations from its two sides gave the structures before and after it. Those could stop at 0.05 eV/Å, so either may be a shelf and no true minimum.", "top_above_the_reactants_eV": {"rev-vdW-DF2": 0.56, "r²SCAN+rVV10": 0.64, "optB88-vdW": 0.49, "RPBE": 0.56, "range": "0.15 eV, 27% of their mean size (0.15 eV without RPBE)"}, "reaction_energy_eV": {"rev-vdW-DF2": 0.36, "r²SCAN+rVV10": 0.41, "optB88-vdW": 0.35, "RPBE": 0.61, "range": "0.26 eV, 60% of their mean size (0.06 eV without RPBE)", "signs": "agree"}, "rates": {"about": "By transition-state theory, at kT/h over the highest in free energy of the top and the two sides, with no tunnelling, diffusion or count of equivalent paths. Where two fragments meet, a constant is per site, and is to be multiplied by both coverages. The adsorbate's atoms vibrate harmonically on a rigid slab, with imaginary modes and those under 50 cm⁻¹ raised to that, which understates the entropy of what is loosely bound.", "°C": [200, 300, 400], "forward": {"rev-vdW-DF2_zero_point_change_to_the_top_eV": -0.04, "rev-vdW-DF2_prefactor_over_the_top_at_300_°C_per_s": "1.1e+13", "log10_rate_constant_per_s": {"rev-vdW-DF2": [7.5, 8.5, 9.2], "r²SCAN+rVV10": [6.6, 7.8, 8.6], "optB88-vdW": [8.2, 9.1, 9.7], "RPBE": [6.8, 8.0, 8.9], "range": [1.6, 1.3, 1.1], "range_without_RPBE": [1.6, 1.3, 1.1]}}, "backward": {"rev-vdW-DF2_zero_point_change_to_the_top_eV": 0.0, "rev-vdW-DF2_prefactor_over_the_top_at_300_°C_per_s": "1.3e+13", "log10_rate_constant_per_s": {"rev-vdW-DF2": [10.9, 11.3, 11.6], "r²SCAN+rVV10": [10.6, 11.0, 11.4], "optB88-vdW": [11.5, 11.8, 12.0], "RPBE": [13.0, 13.1, 13.1], "range": [2.4, 2.1, 1.7], "range_without_RPBE": [0.9, 0.8, 0.6]}}}, "in_rev-vdW-DF2": {"apart": {"cyclo[CCCHCHCH]*": "C to 2 Al and 1 Ti (×2); C to 1 Al (×2)", "CCHCHCHC*": "C to 3 Al and 1 Ti (×2); C to 1 Al (×2)"}, "along_the_path": {"before": {"eV_against_the_top_on_the_structures_mesh": -0.5, "parting_C1–C2_Å": 1.53, "bonded": "C to 2 Al and 1 Ti (×2)"}, "top": {"eV_against_the_top_on_the_structures_mesh": 0.0, "parting_C1–C2_Å": 2.1, "bonded": "C to 2 Al and 1 Ti (×2)"}, "after": {"eV_against_the_top_on_the_structures_mesh": -0.21, "parting_C1–C2_Å": 2.63, "bonded": "C to 2 Al and 1 Ti (×2)"}}, "at_the_top": {"bonds_to_the_slab_Å": {"C1–Al(s)": [2.07, 2.07], "C1–Ti(s)": [2.12], "C2–Al(s)": [2.07, 2.07], "C2–Ti(s)": [2.12]}, "own_bonds_Å": {"C2–C3": 1.42, "C3–H4": 1.09, "C3–C5": 1.4, "C5–H6": 1.09, "C1–C7": 1.42, "C5–C7": 1.4, "C7–H8": 1.09}, "bader_charge_e": -2.71, "bader_charges_e": {"C1": -1.36, "C2": -1.36, "C3": -0.04, "H4": 0.04, "C5": -0.02, "H6": 0.03, "C7": -0.04, "H8": 0.04}, "work_function_eV": {"clean": 4.3, "with_it": 3.94}, "d_band_centre_of_the_bonded_atoms_when_clean_eV": 1.23, "largest_move_of_a_slab_atom_Å": 0.31, "wavenumbers_cm-1": "337i 75 155 217 230 284 372 513 517 640 719 809 826 896 1061 1076 1153 1186 1305 1410 1431 3046 3047 3102", "structure_Å": "C1 0.00 0.00 0.87; C2 0.00 2.10 0.87; C3 -0.01 2.22 2.28; H4 -0.01 3.20 2.77; C5 -0.01 1.05 3.04; H6 -0.01 1.05 4.14; C7 0.00 -0.12 2.28; H8 0.00 -1.10 2.77; Ti(s) 0.00 1.05 -0.97; Al(s) -1.47 -1.19 0.02; Al(s) 1.46 -1.19 0.02; Al(s) 1.46 3.29 0.02; Al(s) -1.47 3.29 0.02"}}, "notes": ["In RPBE the top lies below the reactants or the products, so the barrier is only the rise to the higher of those."], "run_times": ["a search for a fragment's poses with the learned potential PET-MAD (92 atoms): 563 s on 16 vCPUs (AMD EPYC).", "a search for a step's saddles with the learned potential PET-MAD (92 atoms): 413 s on 16 vCPUs (AMD EPYC).", "rev-vdW-DF2 search for a saddle and its ends in our DFT code, with the learned potential PET-MAD choosing the steps (92 atoms): 217 s on 16 vCPUs (AMD EPYC).", "rev-vdW-DF2 relaxation of a slab in our DFT code (84 atoms): 22 s on 16 vCPUs (AMD EPYC).", "rev-vdW-DF2 single point on a slab in our DFT code, with a search for lower electronic states, 3 runs (84 to 92 atoms): 16 to 562 s each on 16 vCPUs (AMD EPYC, Intel Xeon).", "r²SCAN+rVV10 single point on a slab in our DFT code, with a search for lower electronic states, 2 runs (84 to 92 atoms): 87 to 97 s each on 16 vCPUs (AMD EPYC).", "optB88-vdW single point on a slab in our DFT code, with a search for lower electronic states, 2 runs (84 to 92 atoms): 23 to 104 s each on 16 vCPUs (AMD EPYC, Intel Xeon).", "RPBE single point on a slab in our DFT code, with a search for lower electronic states, 2 runs (84 to 92 atoms): 21 to 117 s each on 16 vCPUs (AMD EPYC, Intel Xeon).", "searches for saddles and their ends with a learned potential, and not DFT (92 atoms): 22 s on one shared H100.", "rev-vdW-DF2 force constants of an adsorbate by finite differences in our DFT code, 2 runs (92 atoms): 257 to 261 s each on 16 vCPUs (AMD EPYC)."]}